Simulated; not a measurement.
{"formula": "HoCuS2", "space_group": "Pnma", "property": "point defect", "of": {"defect": "Mg on Cu's site"}, "method": {"name": "HSE06 supercell at one k-point, with the atoms held where r²SCAN left them after a search in PBEsol, and corrected for its size", "program": "VASP 6.6.1, with our DFT code for the band gap and the permittivities, and pydefect 0.10.1 for the correction"}, "notes": ["Charges from +1 to −3 were calculated, in a supercell of 64 atoms whose images lie 10.0 Å apart. There, at one mean-value k-point, away from Γ, VASP relaxed 22 defect structures with PBEsol, and then, with r²SCAN, the best at each charge that the defect held. A relaxation stops, often at its first step in the second functional, once it is predicted to gain under 4 meV more in the first or 8 meV in the second, and that gain is counted. One that runs out of steps may have up to 50 meV left. The size correction (after Kumagai and Oba) uses a static permittivity of 13.4 to 16.3 by axis.", "Only the nearest neighbours are listed, so longer bonds may be left out.", "The remaining notes are on the crystal's structure and ground state.", "Ho is calculated as trivalent, with its 4f electrons held in the core, so their moment and levels are left out. Its PAW file is pslibrary's, regenerated with an added f projector that was set by agreement with VASP.", "r²SCAN puts Cu's and Ag's filled d levels too high, so such a compound's gap is typically 0.6 to 1.1 eV too narrow, and can close."], "caution": "Some of these results are doubtful; see the notes after them.", "structure": {"cell": {"a": 13.345, "b": 3.925, "c": 6.225}, "sites": [["Ho", "4c", 0.1342, 0.25, 0.0009], ["Cu", "4c", 0.4562, 0.25, 0.1225], ["S", "4c", 0.2965, 0.25, 0.258], ["S", "4c", 0.4606, 0.25, 0.7452]], "relaxed_in": "r²SCAN", "starting_structure": "a measured one from the Crystallography Open Database"}, "values": {"host_band_gap_eV": 2.63, "stable_charges": [1, 0], "transition_levels": [{"charges": "+1/0", "above_valence_band_eV": 2.58, "below_conduction_band_eV": 0.05, "kind": "shallow donor"}]}, "ground_state": {"method": "r²SCAN", "program": "our DFT code", "energy_above_hull_meV_per_atom": 0, "magnetic_order_without_4f_moments": "none"}, "notes_on_the_results": {"notes": ["VASP then ran HSE06 on three of the defect's structures and on the perfect cell, with the atoms held. Those are the states that were stable in r²SCAN or might become so, and the hybrid hasn't tested any other charge. The valence-band top is the perfect cell's highest level, moved by r²SCAN's step from its k-point to the true top, and the gap of 2.6 eV is HSE06's by our DFT code. The 4f electrons of Ho are held in the core, so any band edge, level or trapping that they would bring is left out.", "As the Fermi level rises through the gap, the defect's charge goes from +1 to 0. (+1/0) is shallow: no deeper state of its electron was found, and a hydrogen-like model with a calculated band mass of 0.73 free-electron masses binds it by roughly 0.047 eV. No negative state was found to be stable in the gap (though the crossing (+1/−1) lies only 0.13 eV inside the conduction band).", "Counting from the valence-band top, the study from r²SCAN's energies, in the same gap, has (+1/0) shallow, about 0.047 eV from the conduction-band bottom by a hydrogen-like model.", "At a charge of +1, it has 4 S at 2.35 to 2.47 Å and 2 Cu at 2.90 Å, where Cu had 4 S at 2.29 to 2.40 Å and 2 Cu at 2.75 Å.", "At a charge of −1 the extra electrons spread widely from each of the search's usual starting structures that settled in PBEsol, whose conduction band lies too low. A DX centre isn't ruled out.", "A shallow level's depth isn't the hybrid's own, since the model takes its mass and permittivity from the study in r²SCAN. HSE06 often makes so wide a gap too narrow, by a few tenths of an eV or, in the widest, by over 2 eV, so levels may lie further from one edge or both than is given, and one just inside the true gap may be missed."], "on_the_method": {"known_error": "Twenty donors' levels were 0.13 eV from measured ones on average, but the eight deeper than 0.1 eV were 0.3 off and the worst 1.2."}}, "run_times": {"this_property": ["Our DFT code, r²SCAN single point (16 atoms, 30 k-points): 13 s on 4 vCPUs (AMD EPYC).", "Our DFT code, HSE06 single point with band energies (16 atoms, 30 k-points, bands at 4 k-points): 3.0 min on 16 vCPUs (AMD EPYC).", "Our DFT code, r²SCAN single point with band energies (16 atoms, 64 k-points, bands at 4 k-points): 20 s on 4 vCPUs (AMD EPYC).", "Our DFT code, r²SCAN DFPT Γ-point phonons, permittivity and Born charges with their ground state (16 atoms, 48 k-points, 384-point k-mesh for the field's response in a reduced basis): 8.2 min on 16 vCPUs (AMD EPYC).", "pydefect, finite-size charge corrections, 36 runs: 2 to 3 s each on 4 vCPUs, summing to 76 s.", "Its runs, timed or not, include those on the perfect crystal, and the semilocal search for the defect's structures."]}}